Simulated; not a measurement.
{"formula": "Tl3OsCl7", "space_group": "Cm", "property": "magnetic ground state among collinear orders", "method": {"name": "r²SCAN+rVV10", "program": "dft", "known_error": "On insulators without a U in our tests, it told rightly whether a magnet has a net moment or is an antiferromagnet in 124 of 135, missed measured ordered moments by 0.4 μB on average, and gave an order to 9 of 22 that really have none. Its competing phases and elements may have used any of our builds. Put on one zero, their energies agreed within 0.13 meV per atom in nine of ten, but about one magnetic run in fifty ended in another state."}, "notes": ["The moments are spins alone, and a site's is that within a sphere whose radius is about 0.4 of its atom's shortest bond. That holds only a third to three quarters of a 4d or 5d ion's spin.", "A label such as Cl1 counts that element's sites, in the structure's order.", "The values with spin–orbit coupling rest on a further run, with no atom moved and the spins started along c. All the others leave it out.", "Without a U, the gap in r²SCAN+rVV10 of a compound with moments on an open d shell can be several times too narrow.", "The magnetic orders were compared without spin–orbit coupling, which is strong on Os, and can change which is lowest."], "caution": "Some of these results are doubtful; see the notes after them.", "values": {"magnetic_order": "antiferromagnetic", "kind_of_order_is_decided_in_this_method": true, "net_moment_μB_per_formula_unit": 0.0, "site_moments_μB": {"Os": [1.14, -1.14], "Cl1": [0.04, -0.04], "Cl4": [0.05, -0.05], "Cl5": [0.06, -0.06]}, "with_spin_orbit": {"sizes_of_spin_moments_μB": {"Os": 1.02}}, "without_it_on_the_same_k_points": {"sizes_of_spin_moments_μB": {"Os": 1.13}}, "list_of_orders": [{"order": "the ground state's order (spins opposed in all of the Os–Os pairs at 6.80 Å and all at 7.36 Å)", "energy_meV_per_magnetic_atom": -10.6}, {"order": "spins opposed in half of the Os–Os pairs at 6.80 Å and all at 7.36 Å", "energy_meV_per_magnetic_atom": -9.0}, {"order": "spins opposed in none of the Os–Os pairs at 6.80 Å and all at 7.36 Å", "energy_meV_per_magnetic_atom": -7.9}, {"order": "spins opposed in all of the Os–Os pairs at 6.80 Å and none at 7.36 Å", "energy_meV_per_magnetic_atom": -4.8}, {"order": "parallel spins", "energy_meV_per_magnetic_atom": 0}]}, "structure": {"cell": {"a": 9.476, "b": 9.767, "c": 7.36, "beta": 112.76}, "sites": [["Tl", "2a", 0, 0, 0], ["Tl", "4b", 0.0223, 0.2545, 0.4435], ["Os", "2a", 0.5132, 0, 0.9332], ["Cl", "2a", 0.372, 0, 0.1359], ["Cl", "2a", 0.6519, 0, 0.7301], ["Cl", "2a", 0.9593, 0, 0.6062], ["Cl", "4b", 0.1769, 0.3288, 0.1234], ["Cl", "4b", 0.3563, 0.1715, 0.739]], "relaxed_in": "r²SCAN+rVV10", "starting_structure": "a calculated one from the Alexandria database"}, "ground_state": {"method": "r²SCAN+rVV10", "program": "dft", "energy_above_hull_meV_per_atom": 86}, "notes_on_the_results": {"notes": ["By their coarse meshes of k-points, the list's energies can be several meV off.", "The crystal's relaxation moved far from the starting structure.", "Spins are opposed in all of the Os–Os pairs at 6.80 Å and in all at 7.36 Å. With its spins parallel, the net moment is 2.00 μB per formula unit, which counts the spin outside the spheres too.", "This is the lowest state found from 11 collinear starts. The list's distances and energies, per Os, are from rougher runs with fewer k-points, on the structure relaxed from parallel spins. With the two compared states relaxed and with the full k-points, this state lies 10.9 meV per Os below parallel spins. The list leaves out further states, from −3.3 up."]}}